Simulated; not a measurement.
{"formula": "Mn3O(PO4)3", "space_group": "P2_1/m", "property": "magnetic ground state among collinear orders", "method": {"name": "r²SCAN", "program": "dft", "known_error": "On oxides and halides that come out as metals without a U in our tests, it told rightly whether a magnet has a net moment or is an antiferromagnet in 25 of 44, and gave moments to 32 of 38 that have no magnetic order. Its competing phases and elements may have used any of our builds. Put on one zero, their energies agreed within 0.13 meV per atom in nine of ten, but about one magnetic run in fifty ended in another state."}, "notes": ["The moments are spins alone, and a site's is that within a sphere whose radius is about 0.4 of its atom's shortest bond.", "A label such as Mn1 counts that element's sites, in the structure's order.", "Plain r²SCAN's moments in the antiferromagnetic metals that we tested were about right where the measured ones are large, but 1 to 2 μB too high where those are about 2 μB or less. Plain r²SCAN also gives moments, small or large, to many metals that have no magnetic order.", "Without a U, r²SCAN can turn an insulating oxide or halide with moments into a metal."], "caution": "Some of these results are doubtful; see the notes after them.", "values": {"magnetic_order": "antiferromagnetic", "kind_of_order_is_decided_in_this_method": false, "net_moment_μB_per_formula_unit": 0.0, "site_moments_μB": {"Mn1": [2.67, -2.67], "Mn2": [3.08, -3.08], "Mn3": [2.5, -2.5], "O7": [0.04, -0.04]}, "list_of_orders": [{"order": "the ground state's order (spins opposed in none of the Mn1–Mn1 pairs at 3.05 Å, none of the Mn1–Mn3 pairs at 3.42 Å, none of the Mn2–Mn3 pairs at 3.52 Å, all of the Mn2–Mn2 pairs at 4.57 Å and all of the Mn2–Mn3 pairs at 5.01 Å)", "energy_meV_per_magnetic_atom": -1.6}, {"order": "parallel spins", "energy_meV_per_magnetic_atom": 0}, {"order": "spins opposed in none of the Mn1–Mn1 pairs at 3.05 Å, none of the Mn1–Mn3 pairs at 3.42 Å, none of the Mn2–Mn3 pairs at 3.52 Å, none of the Mn2–Mn2 pairs at 4.57 Å and all of the Mn2–Mn3 pairs at 5.01 Å", "energy_meV_per_magnetic_atom": 1.1}, {"order": "spins opposed in all of the Mn1–Mn1 pairs at 3.05 Å, half of the Mn1–Mn3 pairs at 3.42 Å, none of the Mn2–Mn3 pairs at 3.52 Å, none of the Mn2–Mn2 pairs at 4.57 Å and all of the Mn2–Mn3 pairs at 5.01 Å", "energy_meV_per_magnetic_atom": 15.7}]}, "structure": {"cell": {"a": 7.274, "b": 6.099, "c": 10.289, "beta": 100.17}, "sites": [["Mn", "2a", 0, 0, 0], ["Mn", "2e", 0.2362, 0.25, 0.5507], ["Mn", "2e", 0.6274, 0.25, 0.8073], ["P", "2e", 0.2704, 0.25, 0.2284], ["P", "2e", 0.3034, 0.25, 0.883], ["P", "2e", 0.7846, 0.25, 0.5284], ["O", "2e", 0.0836, 0.25, 0.1171], ["O", "2e", 0.2092, 0.25, 0.3605], ["O", "2e", 0.3508, 0.25, 0.7407], ["O", "2e", 0.507, 0.25, 0.957], ["O", "2e", 0.655, 0.25, 0.6321], ["O", "2e", 0.8721, 0.25, 0.9037], ["O", "2e", 0.9871, 0.25, 0.5972], ["O", "4f", 0.1955, 0.0436, 0.9084], ["O", "4f", 0.2674, 0.5507, 0.5618], ["O", "4f", 0.3798, 0.0526, 0.1958]], "relaxed_in": "r²SCAN", "starting_structure": "a calculated one from the Materials Project"}, "ground_state": {"method": "r²SCAN", "program": "dft", "energy_above_hull_meV_per_atom": 57}, "notes_on_the_results": {"notes": ["By their coarse meshes of k-points, the list's energies can be several meV off.", "In r²SCAN+U the crystal comes out ferromagnetic instead.", "The magnetic order is undecided, since the lowest states are too close to rank with confidence. One of them has a net moment of 10.0 μB per formula unit, and the values are for another. Spins are parallel out to 3.52 Å, and opposed in all of the Mn2–Mn2 pairs at 4.57 Å and in all of the Mn2–Mn3 pairs at 5.01 Å.", "This is the lowest state found from 42 collinear starts. The list's distances and energies, per Mn, are from rougher runs with fewer k-points, on the structure relaxed from parallel spins. With the full k-points, and relaxed only where that promised a gain, this state lies 1.7 meV per Mn below parallel spins. Relaxing this order promised next to no gain, so its structure is the one to which the parallel start relaxed. The list leaves out further states, from +2.4 up."]}}